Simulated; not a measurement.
{"formula": "Zr6FeS2", "space_group": "Pnnm", "property": "orbital make-up of the electronic states", "method": {"name": "r²SCAN, with Löwdin's projections of the states", "program": "our DFT code", "known_error": "In our tests on 61 crystals, our DFT code and VASP agreed within 0.05 eV on a centre and 1 point on a share nine times in ten, but another choice of orbitals often changes a share by 10 to 60% of itself, and typically moves a centre by 0.1 eV, or by 0.3 for an early metal's d and 0.7 for a metal's p."}, "notes": ["Our DFT code projects the states on free atoms' orbitals, made orthogonal by Löwdin's method, and our own script averages over energy, so counts and shares are approximate.", "A shell's centre is the mean energy of the middle 80% of its filled states, over all its element's atoms, and its marks are the means around their 10% and 90% points. Its count includes its share of the bonds, so a formally empty shell has one too.", "Energies are from the Fermi level, and states are counted down to −12 eV, or −17 for Zr 4d and S 3p. A shell may have gaps between its marks, so its centre is a mean and needn't be a level. Weight in a distant band can pull a mark far out, and the centre too.", "Densities of states are of both spins, and are converged to about 5%, except beside narrow peaks and in dips. Those at the Fermi level are averaged over about 0.1 eV, so beside a steep edge they take in its tail.", "The rest of the states lies in shells that aren't named, such as most elements' outer s, or in no orbital, as between the atoms. Most metals' empty p shells aren't projected on, so their neighbours' counts and shares take in part of that weight.", "The remaining notes are on the crystal's structure and ground state.", "r²SCAN can give a metal moments that are too large, or that the real one lacks, and can choose the wrong order."], "structure": {"cell": {"a": 12.729, "b": 15.611, "c": 3.471}, "sites": [["Zr", "4g", 0.0243, 0.1062, 0], ["Zr", "4g", 0.0891, 0.5785, 0], ["Zr", "4g", 0.3069, 0.7081, 0], ["Zr", "4g", 0.3351, 0.4812, 0], ["Zr", "4g", 0.3806, 0.9137, 0], ["Zr", "4g", 0.4108, 0.249, 0], ["Fe", "4g", 0.2566, 0.0913, 0], ["S", "4g", 0.0613, 0.2888, 0], ["S", "4g", 0.188, 0.8491, 0]], "relaxed_in": "r²SCAN", "starting_structure": "a calculated one from the Materials Project"}, "values": {"filled_shells": {"Zr 4d": {"electrons_per_atom": 3.1, "centre_eV": -1.81, "lower_mark_eV": -5.5, "upper_mark_eV": -0.4}, "Fe 3d": {"electrons_per_atom": 6.7, "centre_eV": -2.26, "lower_mark_eV": -3.1, "upper_mark_eV": -0.7}, "S 3p": {"electrons_per_atom": 4.5, "centre_eV": -5.7, "lower_mark_eV": -6.7, "upper_mark_eV": -3.6}}, "states_at_the_fermi_level_per_eV_per_atom": 0.71, "mean_states_per_eV_per_atom_in_ranges_from_the_fermi_level": {"−1.5 to 0 eV": 0.97, "−0.3 to 0 eV": 0.76, "0 to 0.3 eV": 0.76, "0 to 1.5 eV": 0.76}, "shares_at_the_fermi_level_percent": {"Zr 4d": 76, "Fe 3d": 12, "S 3p": 2, "the rest": 11}, "states_at_the_fermi_level_per_eV_per_atom_of_its_element": {"Zr 4d": 0.81, "Fe 3d": 0.74, "S 3p": 0.064}}, "ground_state": {"method": "r²SCAN", "program": "our DFT code", "energy_above_hull_meV_per_atom": 13, "magnetic_order": "antiferromagnetic"}, "notes_on_the_results": {"notes": ["Within 1.5 eV of the Fermi level the density of states, per eV and atom and averaged over about 0.1 eV, is highest (1.22) at −1.05 eV. Within 1.5 eV of the Fermi level it is lowest (0.65) at +1.00 eV."]}, "run_times": {"this_property": ["Our DFT code, r²SCAN single point with density of states (36 atoms, 90 k-points, 570-point k-mesh for the density of states, spin-polarised): 13 min on 16 vCPUs (AMD EPYC)."]}}